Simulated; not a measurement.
{"formula": "Hf2Ti5In5", "space_group": "C2/m", "property": "relaxed structure and formation energy", "method": {"name": "r²SCAN", "program": "dft", "known_error": "On alloys and other crystals with few anions or none in our tests, it missed measured formation enthalpies by 0.05 eV per atom and volumes by 1.5% on average. Its competing phases and elements may have used any of our builds. Put on one zero, their energies agreed within 0.13 meV per atom in nine of ten, but about one magnetic run in fifty ended in another state."}, "notes": ["A learned potential took the relaxation's first steps, and DFT finished it. No distortion of lower symmetry was looked for, except any that an order of spins or orbitals brings, so the crystal may be unstable against one.", "The values with spin–orbit coupling rest on a further run, with no atom moved and the spins started along c. All the others leave it out.", "The hull is built from a list of measured and predicted phases of these elements, in the same method. Most of those were relaxed by a learned potential and then loosely by DFT, which in a few left the potential's cell as it was.", "In our tests the cohesive energies of 22 transition metals missed by 0.4 eV per atom on average, and a compound carries its elements' errors in proportion.", "The states at the Fermi level are averaged over about 0.1 eV.", "A label such as Ti1 counts that element's sites, in the structure's order.", "The formation energy is relative to hcp Hf, ω-Ti (lower in r²SCAN than its usual form) and tetragonal In.", "Our list of phases has no other structure of this formula, so none was compared.", "r²SCAN can give a metal moments that are too large, or that the real one lacks, and can choose the wrong order."], "values": {"formation_energy_eV_per_atom": -0.203, "energy_above_hull_meV_per_atom": 43, "cohesive_energy_eV_per_atom": 4.22, "band_gap_eV": 0.0, "states_at_fermi_level_per_eV_per_atom": 0.5, "unenhanced_sommerfeld_coefficient_mJ_per_K2_per_mol_of_atoms": 1.17, "density_g_per_cm3": 8.2, "volume_Å3_per_atom": 19.74, "magnetic_order": "antiferromagnetic", "kind_of_order_is_decided_in_this_method": true, "net_moment_μB_per_formula_unit": 0.0, "formation_energy_with_spin_orbit_eV_per_atom": -0.208, "band_gap_with_spin_orbit_eV": 0.0, "states_at_fermi_level_with_spin_orbit_per_eV_per_atom": 0.5, "dimensions_of_bonding": 3, "is_polar": false, "nearest_neighbours_Å": {"Ti–Ti": 2.89, "Ti–In": 2.91, "Hf–In": 2.96}, "neighbours": {"Hf": "7 In at 2.96 to 3.18 Å and 5 Ti at 3.01 to 3.32 Å [cuboctahedron]", "Ti1": "8 In (4 at 3.01 and 4 at 3.03 Å), 2 Hf at 3.10 Å and 2 Ti at 3.26 Å [cuboctahedron]", "Ti2": "5 Ti (2 at 2.89, 2 at 2.98 and 1 at 3.16 Å), 5 In (2 at 2.91, 2 at 3.02 and 1 at 3.03 Å) and 2 Hf at 3.16 and 3.32 Å [cuboctahedron]", "Ti3": "4 Ti (2 at 2.89, 1 at 3.16 and 1 at 3.26 Å), 6 In at 2.91 to 3.22 Å and 2 Hf at 3.01 Å [cuboctahedron]", "In1": "4 Hf at 2.98 Å, 6 Ti (4 at 3.02 and 2 at 3.22 Å) and 2 In at 3.16 Å [cuboctahedron]", "In2": "5 Ti (2 at 2.91, 2 at 3.01 and 1 at 3.20 Å), 3 Hf (2 at 2.96 and 1 at 3.18 Å) and 4 In (2 at 3.01, 1 at 3.08 and 1 at 3.45 Å)", "In3": "7 Ti (2 at 2.91, 2 at 2.92 and 3 at 3.03 Å), 3 In (1 at 3.08, 1 at 3.16 and 1 at 3.45 Å) and 2 Hf at 3.09 Å"}, "shortest_distances_of_other_pairs_Å": {"Hf–Hf": 3.88}, "lowest_mixture_of_other_formulas": [{"formula": "Hf3Ti2In3", "space_group": "P6_3/mcm", "share_of_atoms": 0.444, "formation_energy_eV_per_atom": -0.24, "structure_is_by_analogy": true}, {"formula": "TiIn", "space_group": "P4/mmm", "share_of_atoms": 0.389, "formation_energy_eV_per_atom": -0.263, "structure_is_from": "the Materials Project"}, {"formula": "Ti2In", "space_group": "I4/mmm", "share_of_atoms": 0.167, "formation_energy_eV_per_atom": -0.227, "structure_is_from": "OQMD"}], "energy_above_that_mixture_meV_per_atom": 43}, "structure": {"cell": {"a": 13.798, "b": 3.877, "c": 9.854, "beta": 115.99}, "sites": [["Hf", "4i", 0.0837, 0, 0.7549], ["Ti", "2a", 0, 0, 0], ["Ti", "4i", 0.1702, 0, 0.5065], ["Ti", "4i", 0.2514, 0, 0.2523], ["In", "2d", 0, 0.5, 0.5], ["In", "4i", 0.331, 0, 0.9925], ["In", "4i", 0.4042, 0, 0.7384]], "relaxed_in": "r²SCAN", "before_relaxation": {"source": "a calculated one from the Alexandria database", "space_group": "C2/m", "cell": {"a": 13.87, "b": 3.83, "c": 9.951, "beta": 115.49}, "sites": [["Hf", "4i", 0.0845, 0, 0.7546], ["Ti", "2a", 0, 0, 0], ["Ti", "4i", 0.172, 0, 0.5042], ["Ti", "4i", 0.253, 0, 0.2552], ["In", "2d", 0, 0.5, 0.5], ["In", "4i", 0.3314, 0, 0.9913], ["In", "4i", 0.4052, 0, 0.7409]]}}, "run_times": {"relaxation_and_ground_state": ["The learned potential PET-MAD, first guess at the structure, which DFT may not use (12 atoms): 15 s on 4 vCPUs (AMD EPYC).", "r²SCAN single point, 2 runs (12 atoms): 27 s (200 k-points, light settings) and 45 s (48 k-points, spin-polarised) on 4 vCPUs (Intel Xeon).", "r²SCAN single point, 19 runs (spin-polarised): from 12 s (12 atoms, 200 k-points, light settings) to 4.4 min (24 atoms, 120 k-points, light settings) on 16 vCPUs, summing to 20 min.", "r²SCAN relaxation, 2 runs (spin-polarised): 46 s (12 atoms, 200 k-points, 6 steps) and 1.8 min (24 atoms, 90 k-points, 5 steps) on 16 vCPUs.", "r²SCAN single point with band energies (24 atoms, 216 k-points, bands at 152 k-points, spin-polarised): 4.2 min on 16 vCPUs (Intel Xeon).", "r²SCAN single point with density of states (24 atoms, 48 k-points, 384-point k-mesh for the density of states, spin-polarised): 47 s on 16 vCPUs (AMD EPYC).", "r²SCAN+SOC single point with density of states (24 atoms, 48 k-points, 384-point k-mesh for the density of states): 8.2 min on 16 vCPUs (Intel Xeon).", "Together these used 9.7 vCPU-hours."]}}